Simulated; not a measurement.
{"formula": "C8H10FeO4", "space_group": "P-1", "property": "refractive index and optical absorption", "method": {"name": "r²SCAN+rVV10 by independent particles, moved to HSE06's gap, without excitons, local fields, phonons or spin–orbit coupling", "program": "The DFT code for HSE06 without symmetry, with its own PAW data, and the DFT code for the rest", "known_error": "We have no test on magnets, and in our tests on 54 other crystals with direct gaps over 1.2 eV, it missed the refractive index measured below the gap by 3% on average."}, "notes": ["The onsets share the error of HSE06's gap. In our tests on 44 magnetic insulators of 3d metals, HSE06 missed the measured gap, mostly an edge of absorption, by 0.7 eV on average, and was usually too wide.", "The remaining notes are on the crystal's structure and ground state.", "Without a U, the gap in r²SCAN+rVV10 of a compound with moments on an open d shell can be several times too narrow.", "r²SCAN+rVV10 can choose the wrong magnetic order, or give one to a crystal that really has none."], "caution": "Some of these results are doubtful; see the notes after them.", "values": {"refractive_index_at_long_wavelengths": 1.68, "electronic_permittivity": 2.83, "refractive_index_at_589_nm": 1.73, "refractive_index_at_589_nm_by_polarisation": {"at 15° from b": 1.61, "at 11° from c": 1.63, "at 36° from a": 1.96}, "birefringence_at_long_wavelengths": 0.244, "birefringence_at_589_nm": 0.353, "abbe_number": 9.8, "onset_of_direct_absorption_at_1_per_μm_eV": 3.02, "onset_above_band_gap_eV": 0.0, "onset_of_direct_absorption_at_10_per_μm_eV": 3.02, "direct_absorption_at_589_nm_per_μm": 0, "efficiency_of_an_ideal_solar_cell_0.5_μm_thick_by_direct_absorption_percent": 1.8}, "structure": {"cell": {"a": 5.142, "b": 6.534, "c": 13.069, "alpha": 99.48, "beta": 100.93, "gamma": 102.25}, "sites": [["Fe", "2i", 0.2398, 0.3941, 0.4548], ["H", "2i", 0.0436, 0.9938, 0.1456], ["H", "2i", 0.0859, 0.9759, 0.6744], ["H", "2i", 0.1294, 0.704, 0.7859], ["H", "2i", 0.1629, 0.9408, 0.9612], ["H", "2i", 0.1771, 0.3449, 0.78], ["H", "2i", 0.258, 0.339, 0.9721], ["H", "2i", 0.312, 0.8234, 0.2188], ["H", "2i", 0.4708, 0.8476, 0.8466], ["H", "2i", 0.4514, 0.7593, 0.0336], ["H", "2i", 0.4853, 0.5107, 0.1552], ["C", "2i", 0.1678, 0.0074, 0.8899], ["C", "2i", 0.2681, 0.8644, 0.81], ["C", "2i", 0.2884, 0.9605, 0.7111], ["C", "2i", 0.3452, 0.2371, 0.9201], ["C", "2i", 0.3727, 0.8069, 0.6323], ["C", "2i", 0.3756, 0.3291, 0.8218], ["C", "2i", 0.4826, 0.1843, 0.7432], ["C", "2i", 0.5036, 0.2871, 0.6487], ["O", "2i", 0.1847, 0.6561, 0.5667], ["O", "2i", 0.293, 0.2424, 0.5733], ["O", "2i", 0.2763, 0.5782, 0.3476], ["O", "2i", 0.3784, 0.1773, 0.3635]], "relaxed_in": "r²SCAN+rVV10", "starting_structure": "a measured one from the Crystallography Open Database"}, "ground_state": {"method": "r²SCAN+rVV10", "program": "dft", "energy_above_hull_meV_per_atom": 115, "magnetic_order": "antiferromagnetic"}, "notes_on_the_results": {"notes": ["Every transition is moved up by 2.36 eV, which makes the least direct gap 3.02 eV, as in HSE06. That is also its band gap. The spectrum's run in the DFT code moved the transitions up by 0.57 eV, and our own script moved them from there to HSE06's direct gap, keeping their dipoles and finding the change in ε₁ by the Kramers–Kronig relation.", "Those HSE06 gaps are of the lowest state from five starts without symmetry, on the same structure, which wasn't relaxed in that state. The spectrum's shape is still that of r²SCAN+rVV10's own state, whose orbitals may be filled another way, so it's less sure than usual, above all near the edge.", "The transition across r²SCAN+rVV10's least direct gap is weak: its Kane energy 2|p|²/m is 0.07 eV, as a mean over polarisations. That is summed over the 2 transitions within about 0.03 eV of the lowest. No transition at that point up to 3.0 eV higher has a mean Kane energy of 1 eV. But absorption is strong just above that gap, so the transition across the least direct gap doesn't describe the edge.", "Some polarisation reaches 1 per μm at 3.02 eV, and each has done so by 5.01 eV. But they don't all reach it at once until 5.24 eV.", "Up to 10 eV, the mean ε₂, smoothed, has 6 peaks, of which the lowest in energy and the most prominent are 2.5 at 3.1 eV, 1.2 at 4.1 eV, 1.5 at 5.0 eV and 2.2 at 9.6 eV.", "The mean indices, the absorption, its onsets and the efficiency are from n and k averaged over the three principal polarisations, whose permittivities are the eigenvalues of the complex tensor. The electronic permittivity is the mean of those eigenvalues in the static limit, and so needn't be the mean index squared.", "Sunlight (AM1.5G) offers 1.7 mA/cm² above the band gap of 3.02 eV, of which a film 500 nm thick on a mirror, with no reflection at its front, absorbs 0.7. With only the radiative loss of a perfect absorber with that gap, a film's efficiency would be 1.8%. That is as uncertain as the absorption near the edge.", "At photon energies where a polarisation has a negative ε₁ and an ε₂ under 0.05, it reflects light and hardly absorbs it, so its k counts as zero in the absorption, the onsets and the efficiency. That holds for a uniform film, and for these smeared lines, which have no far tails. Lines with tails could absorb much of that light, and so could a film of very fine grains, unless all three ε₁ are negative. Counting that k would raise the efficiency from 1.8 to 2.3%.", "The shift exceeds the gap that it corrects, so the strength of the absorption near the edge is uncertain. Where that absorption is strong, the index is uncertain too, even at long wavelengths. In a magnet one shift for all transitions is crude, and those within an ion's own shell, which colour many such crystals, are missing. Local fields would lower the index and the absorption most for light polarised perpendicular to its layers. In our tests on four layered semiconductors, that index less the one within the layers was 0.2 to 0.6 too high, so a large birefringence may be half the real one, and a small one many times too small or of the wrong sign."]}, "run_times": {"this_property": ["HSE06 single point with band energies (92 atoms, 12 k-points, bands at 6 k-points, spin-polarised): 2.0 min on 32 vCPUs (AMD EPYC).", "HSE06 single point with band energies (92 atoms, 12 k-points, spin-polarised, from the usual start, bands at 6 k-points): 1.9 min on 16 vCPUs (Intel Xeon).", "HSE06 search for a lower state (92 atoms, 12 k-points, spin-polarised, without symmetry, with all 5 starts and their SCFs on moved atoms, bands at 6 k-points): 35 min on 16 vCPUs (Intel Xeon).", "r²SCAN+rVV10 single point with independent-particle optics, 2 runs (92 atoms, 64 k-points, spin-polarised): 3.6 min (1 k-point for the optics, 128 empty bands) and 2.2 h (228 empty bands) on 16 vCPUs (AMD EPYC).", "Together these used 47 vCPU-hours.", "Of these, the runs added for an absorption spectrum (methods run: r²SCAN+rVV10) used 36 vCPU-hours.", "A calculation may also rest on runs that weren't added for it."]}}